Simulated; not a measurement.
{"formula": "Y2PdAu3Al4", "space_group": "P-4m2", "property": "electric field gradients and quadrupole couplings", "method": {"name": "r²SCAN", "program": "dft", "known_error": "These runs use's own PAW data, which differ from the ground state's."}, "notes": ["The gradients are for atoms at rest. Vzz is the tensor's principal value of largest size. A coupling is the size of eQVzz/h, for the isotope's tabulated quadrupole moment Q (Stone, IAEA, INDC(NDS)-0833, 2021). A site's number counts its element's sites in the structure's order.", "Spin–orbit coupling is left out, which can move the gradients at and beside Au. In our tests it moved some heavy elements' by next to nothing, and Bi's in Bi₂Se₃ by over half."], "caution": "Some of these results are doubtful; see the notes after them.", "values": {"sites": {"Y": {"Vzz_1e21_V_per_m2": 3.22, "asymmetry": 0.19}, "Pd": {"Vzz_1e21_V_per_m2": null}, "Au1": {"Vzz_1e21_V_per_m2": -3.3, "asymmetry": 0.0, "Vzz_axis": "along c", "isotope": "197Au", "quadrupole_coupling_size_MHz": 43.7, "highest_NQR_line_MHz": 21.8}, "Au2": {"Vzz_1e21_V_per_m2": 7.45, "asymmetry": 0.11, "Vzz_axis": "along c (towards a neighbouring Al)", "isotope": "197Au", "quadrupole_coupling_size_MHz": 98.6, "highest_NQR_line_MHz": 49.4}, "Al1": {"Vzz_1e21_V_per_m2": -0.55, "asymmetry": 0.0, "isotope": "27Al", "quadrupole_coupling_size_MHz": 1.96, "highest_NQR_line_MHz": 0.587}, "Al2": {"Vzz_1e21_V_per_m2": -0.54, "asymmetry": 0.0, "isotope": "27Al", "quadrupole_coupling_size_MHz": 1.92, "highest_NQR_line_MHz": 0.577}, "Al3": {"Vzz_1e21_V_per_m2": -0.23, "asymmetry": 0.19, "isotope": "27Al", "quadrupole_coupling_size_MHz": 0.813, "highest_NQR_line_MHz": 0.242}}}, "structure": {"cell": {"a": 4.272, "c": 10.5}, "sites": [["Y", "2g", 0, 0.5, 0.2486], ["Pd", "1a", 0, 0, 0], ["Au", "1b", 0.5, 0.5, 0], ["Au", "2g", 0, 0.5, 0.6371], ["Al", "1c", 0.5, 0.5, 0.5], ["Al", "1d", 0, 0, 0.5], ["Al", "2g", 0, 0.5, 0.8729]], "relaxed_in": "r²SCAN", "starting_structure": "a calculated one from the Alexandria database"}, "ground_state": {"method": "r²SCAN", "program": "dft", "energy_above_hull_meV_per_atom": 16, "magnetic_order": "none"}, "notes_on_the_results": {"notes": ["In 10²¹ V/m², Vzz comes out as −0.41 (asymmetry 0.00) at Pd. That isn't given as a value, since it changes much with the k-points.", "At Au1, a coarser mesh of k-points changes the gradient by 5%.", "At Au2, a coarser mesh of k-points changes the gradient by 6%.", "By Löwdin's projections in the DFT code, Au1's d orbitals hold 9.57 electrons, and dxy + dx²−y² − (dxz + dyz)/2 − dz² is 0.00, with z along the axis of Vzz; Au2's d orbitals hold 9.53 electrons, and dxy + dx²−y² − (dxz + dyz)/2 − dz² is 0.00, with z along the axis of Vzz. These counts move charge from anions to cations, so they compare only between sites with like neighbours, and to about 0.03 electron. A positive imbalance makes Vzz more positive, but uneven p orbitals, which aren't counted, often outweigh it.", "The gradient at Au1 and Au2 is less sure than the known error says. Those of linear gold(I) were 11 to 38% too small, and those of square-planar gold(III) up to 1.9 mm/s off, most of all where the measured one is near zero.", "At Y, Al1, Al2 and Al3, a coarser mesh of k-points may change the gradient by up to a quarter, or by 0.04 × 10²¹ V/m² where it is small."]}, "run_times": {"this_property": ["r²SCAN single point with electric field gradients (10 atoms, 2,000 k-points): 2.2 min on 4 vCPUs (Intel Xeon).", "r²SCAN single point with electric field gradients on a coarser k-mesh as a check (10 atoms, 968 k-points): 74 s on 4 vCPUs (Intel Xeon).", "r²SCAN single point (10 atoms, 432 k-points): 28 s on 4 vCPUs (AMD EPYC).", "Together these used 16 vCPU-minutes."]}}